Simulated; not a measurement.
{"series": "Ions by the loss of X from Zn(SMe2)X2, in the gas", "what_changes": "the ligand X", "about": "These values are gathered from the members' own records, and the series may have further members that aren't given here. A pair of members is compared in the methods that have both. The methods disagree on it if two put it in opposite orders, each by more than any stated margin, and it's otherwise too close to tell if one is within that margin. Signs are counted likewise. A percentage is null where the mean size is within the margin. Agreement between methods doesn't show that they're right.", "quantities": [{"quantity": "the threshold at 0 K of dissociative attachment, with the electron on what is lost, in eV", "methods_and_checks": ["A threshold is the least energy that an electron has to bring for the parts at rest, with no barrier or resonance calculated, and a negative one means that the step gives out energy. Single points in PySCF, in a triple-zeta basis with diffuse functions (quadruple zeta for CCSD(T)), on ωB97X-D3(BJ) structures, with a shared spin–orbit shift and, unless the value is vertical, zero-point energy. A member may never have been made. Each ion has the lowest form that any start reached. Other isomers weren't searched for, and may lie lower. Thresholds of attachment aren't checked against measurements."], "members": [{"member": "e⁻ + ZnMe2(SMe2) → ZnMe(SMe2) + CH3⁻ (X = Me)", "ωB97M-V": 3.15, "PBE0-D3(BJ)": 3.12, "r²SCAN-D4": 3.05, "B2GP-PLYP-D3(BJ)": 3.15, "CCSD(T)": 3.18}, {"member": "e⁻ + ZnEt2(SMe2) → ZnEt(SMe2) + C2H5⁻ (X = Et)", "ωB97M-V": 3.14, "PBE0-D3(BJ)": 3.11, "r²SCAN-D4": 3.04, "B2GP-PLYP-D3(BJ)": 3.16}, {"member": "e⁻ + ZnCl2(SMe2) → ZnCl(SMe2) + Cl⁻ (X = Cl)", "ωB97M-V": 1.02, "PBE0-D3(BJ)": 1.01, "r²SCAN-D4": 0.99, "B2GP-PLYP-D3(BJ)": 1.04, "CCSD(T)": 1.11}], "agreement": {"margin": 0.05, "all methods": {"on_each_member's_sign": {"agree": 3, "disagree": 0}, "on_each_pair's_order": {"agree": 2, "disagree": 0, "too_close_to_tell": 1}}, "PBE0-D3(BJ) against ωB97M-V": {"on_each_member's_sign": {"agree": 3, "disagree": 0}, "on_each_pair's_order": {"agree": 2, "disagree": 0, "too_close_to_tell": 1}, "mean_difference": -0.0233, "mean_absolute_difference_as_percent_of_the_mean_size": 1.0, "mean_absolute_difference_in_changes_between_members_as_percent_of_their_mean_size": 0.9}, "r²SCAN-D4 against ωB97M-V": {"on_each_member's_sign": {"agree": 3, "disagree": 0}, "on_each_pair's_order": {"agree": 2, "disagree": 0, "too_close_to_tell": 1}, "mean_difference": -0.0767, "mean_absolute_difference_as_percent_of_the_mean_size": 3.1, "mean_absolute_difference_in_changes_between_members_as_percent_of_their_mean_size": 3.3}, "B2GP-PLYP-D3(BJ) against ωB97M-V": {"on_each_member's_sign": {"agree": 3, "disagree": 0}, "on_each_pair's_order": {"agree": 2, "disagree": 0, "too_close_to_tell": 1}, "mean_difference": 0.0133, "mean_absolute_difference_as_percent_of_the_mean_size": 0.5, "mean_absolute_difference_in_changes_between_members_as_percent_of_their_mean_size": 0.9}, "CCSD(T) against ωB97M-V": {"on_each_member's_sign": {"agree": 2, "disagree": 0}, "on_each_pair's_order": {"agree": 1, "disagree": 0}, "mean_difference": 0.06, "mean_absolute_difference_as_percent_of_the_mean_size": 2.9, "mean_absolute_difference_in_changes_between_members_as_percent_of_their_mean_size": 2.8}}}, {"quantity": "the threshold at 0 K of dissociative ionisation, in eV", "methods_and_checks": ["A threshold is the least energy that an electron has to bring for the parts at rest, with no barrier or resonance calculated, and a negative one means that the step gives out energy. Single points in PySCF, in a triple-zeta basis with diffuse functions (quadruple zeta for CCSD(T)), on ωB97X-D3(BJ) structures, with a shared spin–orbit shift and, unless the value is vertical, zero-point energy. A member may never have been made. Each ion has the lowest form that any start reached. Other isomers weren't searched for, and may lie lower. The check that follows covers only the members that are marked as within it. On 16 measured thresholds of dissociative ionisation (of halomethanes, three hydrides and three carbonyls), ωB97M-V is off by a mean of 0.25 eV (2.1%), which passes the limit of 3% that was set beforehand, as do its trends."], "members": [{"member": "e⁻ + ZnMe2(SMe2) → ZnMe(SMe2)⁺ + CH3 + 2 e⁻ (X = Me)", "ωB97M-V": 8.16, "PBE0-D3(BJ)": 8.01, "r²SCAN-D4": 7.95, "B2GP-PLYP-D3(BJ)": 8.02, "CCSD(T)": 8.18}, {"member": "e⁻ + ZnEt2(SMe2) → ZnEt(SMe2)⁺ + C2H5 + 2 e⁻ (X = Et)", "ωB97M-V": 7.84, "PBE0-D3(BJ)": 7.67, "r²SCAN-D4": 7.6, "B2GP-PLYP-D3(BJ)": 7.73}, {"member": "e⁻ + ZnCl2(SMe2) → ZnCl(SMe2)⁺ + Cl + 2 e⁻ (X = Cl)", "ωB97M-V": 10.56, "PBE0-D3(BJ)": 10.5, "r²SCAN-D4": 10.59, "B2GP-PLYP-D3(BJ)": 10.48, "CCSD(T)": 10.56}], "agreement": {"margin": 0.05, "all methods": {"on_each_member's_sign": {"agree": 3, "disagree": 0}, "on_each_pair's_order": {"agree": 3, "disagree": 0}}, "PBE0-D3(BJ) against ωB97M-V": {"on_each_member's_sign": {"agree": 3, "disagree": 0}, "on_each_pair's_order": {"agree": 3, "disagree": 0}, "mean_difference": -0.127, "mean_absolute_difference_as_percent_of_the_mean_size": 1.4, "mean_absolute_difference_in_changes_between_members_as_percent_of_their_mean_size": 4.0}, "r²SCAN-D4 against ωB97M-V": {"on_each_member's_sign": {"agree": 3, "disagree": 0}, "on_each_pair's_order": {"agree": 3, "disagree": 0}, "mean_difference": -0.14, "mean_absolute_difference_as_percent_of_the_mean_size": 1.8, "mean_absolute_difference_in_changes_between_members_as_percent_of_their_mean_size": 9.9}, "B2GP-PLYP-D3(BJ) against ωB97M-V": {"on_each_member's_sign": {"agree": 3, "disagree": 0}, "on_each_pair's_order": {"agree": 3, "disagree": 0}, "mean_difference": -0.11, "mean_absolute_difference_as_percent_of_the_mean_size": 1.2, "mean_absolute_difference_in_changes_between_members_as_percent_of_their_mean_size": 2.2}, "CCSD(T) against ωB97M-V": {"on_each_member's_sign": {"agree": 2, "disagree": 0}, "on_each_pair's_order": {"agree": 1, "disagree": 0}, "mean_difference": 0.01, "mean_absolute_difference_as_percent_of_the_mean_size": 0.1, "mean_absolute_difference_in_changes_between_members_as_percent_of_their_mean_size": 0.8}}}, {"quantity": "the threshold at 0 K of dissociative attachment, with the electron on what remains, in eV", "methods_and_checks": ["A threshold is the least energy that an electron has to bring for the parts at rest, with no barrier or resonance calculated, and a negative one means that the step gives out energy. Single points in PySCF, in a triple-zeta basis with diffuse functions (quadruple zeta for CCSD(T)), on ωB97X-D3(BJ) structures, with a shared spin–orbit shift and, unless the value is vertical, zero-point energy. A member may never have been made. Each ion has the lowest form that any start reached. Other isomers weren't searched for, and may lie lower. Thresholds of attachment aren't checked against measurements."], "members": [{"member": "e⁻ + ZnMe2(SMe2) → ZnMe(SMe2)⁻ (rearranged) + CH3 (X = Me)", "note": "ZnMe(SMe2)⁻ has 1 stretched or broken C–S bond (3.67 Å) and 1 new Zn–C contact at a bonding distance (2.03 Å). So this value isn't comparable with an intact ion's. That form came from a start with a ligand already split, which anions with most other ligands didn't have.", "ωB97M-V": 0.1, "PBE0-D3(BJ)": 0.13, "r²SCAN-D4": -0.08, "B2GP-PLYP-D3(BJ)": 0.05, "CCSD(T)": 0.04}, {"member": "e⁻ + ZnEt2(SMe2) → ZnEt(SMe2)⁻ (rearranged) + C2H5 (X = Et)", "note": "ZnEt(SMe2)⁻ has 1 stretched or broken S–C bond (3.66 Å) and 1 new Zn–C contact at a bonding distance (2.03 Å). So this value isn't comparable with an intact ion's. That form came from a start with a ligand already split, which anions with most other ligands didn't have.", "ωB97M-V": -0.21, "PBE0-D3(BJ)": -0.19, "r²SCAN-D4": -0.4, "B2GP-PLYP-D3(BJ)": -0.22}, {"member": "e⁻ + ZnCl2(SMe2) → ZnCl(SMe2)⁻ (rearranged) + Cl (X = Cl)", "note": "ZnCl(SMe2)⁻ has 1 stretched or broken C–S bond (3.85 Å) and 1 new Zn–C contact at a bonding distance (2.00 Å). So this value isn't comparable with an intact ion's. That form came from a start with a ligand already split, which anions with most other ligands didn't have.", "ωB97M-V": 1.07, "PBE0-D3(BJ)": 1.17, "r²SCAN-D4": 1.11, "B2GP-PLYP-D3(BJ)": 1.05, "CCSD(T)": 1.01}], "agreement": {"margin": 0.05, "all methods": {"on_each_member's_sign": {"agree": 2, "disagree": 1}, "on_each_pair's_order": {"agree": 3, "disagree": 0}}, "PBE0-D3(BJ) against ωB97M-V": {"on_each_member's_sign": {"agree": 3, "disagree": 0}, "on_each_pair's_order": {"agree": 3, "disagree": 0}, "mean_difference": 0.05, "mean_absolute_difference_as_percent_of_the_mean_size": 10.9, "mean_absolute_difference_in_changes_between_members_as_percent_of_their_mean_size": 6.2}, "r²SCAN-D4 against ωB97M-V": {"on_each_member's_sign": {"agree": 2, "disagree": 1}, "on_each_pair's_order": {"agree": 3, "disagree": 0}, "mean_difference": -0.11, "mean_absolute_difference_as_percent_of_the_mean_size": 29.7, "mean_absolute_difference_in_changes_between_members_as_percent_of_their_mean_size": 18.0}, "B2GP-PLYP-D3(BJ) against ωB97M-V": {"on_each_member's_sign": {"agree": 2, "disagree": 0, "too_close_to_tell": 1}, "on_each_pair's_order": {"agree": 3, "disagree": 0}, "mean_difference": -0.0267, "mean_absolute_difference_as_percent_of_the_mean_size": 5.8, "mean_absolute_difference_in_changes_between_members_as_percent_of_their_mean_size": 3.1}, "CCSD(T) against ωB97M-V": {"on_each_member's_sign": {"agree": 1, "disagree": 0, "too_close_to_tell": 1}, "on_each_pair's_order": {"agree": 1, "disagree": 0}, "mean_difference": -0.06, "mean_absolute_difference_as_percent_of_the_mean_size": 10.3, "mean_absolute_difference_in_changes_between_members_as_percent_of_their_mean_size": 0.0}}}]}